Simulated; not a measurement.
{"fragment": "I", "formula": "I", "face": "HfN(100)", "about": "Part of a network of reactions for the thermal atomic layer deposition of HfN on itself. The slab was cut from the crystal at rev-vdW-DF2's lattice (a = 4.529 Å), and is 6.9 Å thick, with its lowest 50% of atoms held and Hf and N outermost. In rev-vdW-DF2 it had the lowest surface energy of 6 endings with the film's own formula, of 6 low-index faces that aren't polar, each in its smallest cell. In rev-vdW-DF2's tests of this slab with Cl, CO and an adatom, a finer k-mesh than the energies' moved an energy of adsorption by up to 0.02 eV (1.1%), a wider cell (where the site was the same) by 0.01 eV (0.6%), and more held layers by 0.07 eV (3.0%), where the percentages are of those energies' mean size. Its low work function can bring the program's warning of density in the vacuum, but 7.5 Å more vacuum moved the energies of NH₃, NH₂ and Br by at most 0.001 eV (0.1% of their binding). Vibrations are taken on a rigid slab, so by the reduced mass the stretch of a bond to one of its N, other than H's, can be a quarter or more too low.", "method": "Plane-wave PAW DFT. rev-vdW-DF2 made the structures and vibrations, from starts that learned potentials proposed, and r²SCAN+rVV10, optB88-vdW and RPBE are single points on those structures. optB88-vdW is close kin to rev-vdW-DF2, so their agreement shows little, and RPBE has no dispersion, so it binds large fragments too weakly. A star marks what is adsorbed. Each fragment is alone in its cell on a clean face, where a film that grows is crowded and rough. Energies are electronic, with no zero-point energy unless they say so. The slab is Hf40N40, with its lowest 40 atoms held, in a cell of 1.03 nm² by 22.5 Å, with a dipole correction. Its k-mesh is 2×2 shifted for structures and 3×3 for energies, which are extrapolated from a Gaussian smearing of 0.2 eV. Each energy had a search for lower electronic states. rev-vdW-DF2's also tested for a magnet, and the other methods have spin only where it found one. Free molecules and solids were relaxed in rev-vdW-DF2 too, in cells and meshes of their own, and each method has one cutoff for them and the slab. Atoms count as bonded within 1.22 times the sum of their covalent radii plus 0.1 Å, and hollows of different stacking aren't told apart. Wavenumbers are with the slab held still, so by the reduced mass the stretch of a bond to one of its atoms is too low, by up to about half where that atom is much the lighter.", "search": "The learned potential PET-MAD relaxed 32 starts, which were made by docking it at random sites. Another learned potential relaxed 48 more starts. DFT relaxed 2 of the proposed structures.", "known_errors": ["Against 9 binding energies of H, O and small molecules on Ru, Rh and Ir, derived from measurements, the mean absolute error was 0.33 eV (29% of the mean size) in rev-vdW-DF2, 0.49 (43%) in r²SCAN+rVV10, 0.33 (29%) in optB88-vdW and 0.29 (25%) in RPBE. In rev-vdW-DF2, all of them were too strong. RPBE's error is mostly that of NH₃ and two alkanes, which it binds too weakly or not at all. In rev-vdW-DF2, 7 differences between them of over 0.2 eV (0.61 on average) were 25% off, and 100% had the right sign. So rev-vdW-DF2 missed our pass mark (0.2 eV and 25%, with differences under 50% off and 85% right in sign). Trends between faces are barely tested. No measured case had a halogen, a precursor or a large ligand, or was on Mo or a compound.", "A random 75 early fragments were searched again, about three times as hard and from another seed. In rev-vdW-DF2 that found a state over 0.1 eV lower (3% of a mean formation energy) in 6 of them, by at most 0.8 eV. The larger ones among them had had about 50 to 65 starts on PET-MAD, where later ones have 112."], "adsorption_energy_eV": {"reaction": "I(g) → I*", "unpaired_electrons_in_the_gas": 1, "rev-vdW-DF2": -3.72, "r²SCAN+rVV10": -4.06, "optB88-vdW": -3.81, "RPBE": -3.36, "range": "0.70 eV, 19% of their mean size (0.34 eV without RPBE)", "signs": "agree"}, "formation_energy_eV": {"reaction": "HI(g) → I* + 0.5 H2(g)", "rev-vdW-DF2": -2.59, "r²SCAN+rVV10": -2.96, "optB88-vdW": -2.73, "RPBE": -2.33, "range": "0.63 eV, 24% of their mean size (0.37 eV without RPBE)", "signs": "agree"}, "desorption": {"about": "Whole, by detailed balance with an ideal gas, assuming that every collision sticks with no barrier, on 15 sites a nm². It may react sooner. The adsorbate's atoms vibrate harmonically on a rigid slab, with imaginary modes and those under 50 cm⁻¹ raised to that, which understates the entropy of what is loosely bound.", "°C": [200, 300, 400], "rev-vdW-DF2_zero_point_change_on_adsorbing_eV": 0.01, "free_energy_of_adsorption_at_10_Pa_eV": {"rev-vdW-DF2": [-2.74, -2.54, -2.33], "r²SCAN+rVV10": [-3.07, -2.87, -2.67], "optB88-vdW": [-2.83, -2.63, -2.42], "RPBE": [-2.38, -2.17, -1.97]}, "log10_rate_constant_per_s": {"rev-vdW-DF2": [-25.3, -18.5, -13.7], "r²SCAN+rVV10": [-28.9, -21.4, -16.2], "optB88-vdW": [-26.3, -19.3, -14.4], "RPBE": [-21.5, -15.3, -11.0], "range": [7.4, 6.1, 5.2], "range_without_RPBE": [3.6, 2.9, 2.5]}}, "in_rev-vdW-DF2": {"bonded": "I to 1 Hf", "bonds_to_the_slab_Å": {"I1–Hf(s)": [2.88]}, "bader_charge_e": -0.68, "work_function_eV": {"clean": 2.87, "with_it": 3.79}, "d_band_centre_of_the_bonded_atoms_when_clean_eV": 1.44, "largest_move_of_a_slab_atom_Å": 0.15, "wavenumbers_cm-1": "24 24 114", "poses_and_their_eV_above_it_on_the_structures_mesh": [["I to 1 Hf", 0.0], ["I to 2 Hf", 0.02]], "structure_Å": "I1 0.00 0.00 2.89; Hf(s) 0.00 0.00 0.01"}, "run_times": ["a search for a fragment's poses with the learned potential PET-MAD (81 atoms): 34 s on 16 vCPUs (AMD EPYC).", "relaxations with a learned potential, and not DFT (81 atoms): 4 s on one shared H100.", "rev-vdW-DF2 relaxation of a slab, 3 runs (80 to 81 atoms): 41 to 102 s each on 16 vCPUs (AMD EPYC, Intel Xeon).", "rev-vdW-DF2 single point on a slab, with a search for lower electronic states, 4 runs (80 to 81 atoms): 29 to 457 s each on 16 vCPUs (AMD EPYC, Intel Xeon).", "r²SCAN+rVV10 single point on a slab, with a search for lower electronic states, 2 runs (80 to 81 atoms): 194 to 399 s each on 16 vCPUs (AMD EPYC, Intel Xeon).", "optB88-vdW single point on a slab, with a search for lower electronic states, 2 runs (80 to 81 atoms): 115 to 164 s each on 16 vCPUs (Intel Xeon).", "RPBE single point on a slab, with a search for lower electronic states, 2 runs (80 to 81 atoms): 51 to 107 s each on 16 vCPUs (AMD EPYC, Intel Xeon).", "rev-vdW-DF2 force constants of an adsorbate by finite differences in the DFT code (81 atoms): 200 s on 16 vCPUs (Intel Xeon)."]}